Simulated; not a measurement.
{"defect": "a vacancy of O", "place": "4.8 Å into the amorphous Al₂O₃ from interface 2, monolayer MoS₂ over amorphous Al₂O₃", "stack": "amorphous Al₂O₃ on monolayer MoS₂", "series": ["the O vacancy in a stack of amorphous Al₂O₃ on monolayer MoS₂, by its depth at interface 2, monolayer MoS₂ over amorphous Al₂O₃"], "model": "The clean cell has 210 atoms and is 12.7 × 11.0 Å in the plane. It repeats 6 Å of monolayer MoS₂ and 13 Å of amorphous Al₂O₃, with no vacuum. The periodic stack alternates unstrained monolayer MoS₂ with amorphous Al₂O₃, whose outermost O atoms are 11 Å apart, across van der Waals gaps. The oxide's faces have 2.9 hydroxyl groups per nm². The oxide was melted and quenched alone, between flat walls, on the learned potential NEP89, and then annealed on the learned potential PET-MAD, while a restraint kept the film from polarising along the normal. This one was chosen from 8 that r²SCAN+rVV10 relaxed, by their energies, gaps, built-in fields and odd coordinations. r²SCAN+rVV10 aged it by keeping whichever of 168 local disturbances lowered it, and relaxed its atoms and its period. It is one model of many possible local structures. The disorder of so small a cell leaves a built-in field of about 0.4 V/nm in the film, in HSE06, which shifts its levels with depth.", "method": "Plane-wave PAW DFT in our DFT code, with waves that fade out about a cutoff of 510 eV and end at 561, the one k-point (¼, ¼, ¼) and 0.01 eV of Gaussian smearing. The meta-GGA r²SCAN and the screened hybrid HSE06 each relaxed all the atoms, at a fixed lattice. In this stack r²SCAN has rVV10 and HSE06 has D3(BJ), and the others have no dispersion. In the model that corrects for periodic images, the sheet has its bulk crystal's permittivities over one layer's spacing, and a further 0.6 Å of vacuum, with smoothed edges, parts it from the insulator on each side. That width was fitted to the far atoms' potentials in 58 charged states of such stacks with glasses, and in five with h-BN. The learned potential PET-MAD, which knows no charge, relaxed 46 starts near this site and proposed 12 forms. Rough neutral single points, and then the relaxed states' orbitals, suggested which charges could be stable with the Fermi level between about -0.9 and 3.7 eV on HSE06's scale below. No charge past ±4 was tried, nor past ±2 in a cell that differs from the clean one only by an O atom or an added H. r²SCAN relaxed the likeliest forms, and some that were built by rule, with the charge +2, +1 or 0. In each charge that it held, it also relaxed any new form among the lowest two that another learned potential found from those forms and 32 or more distortions. That search had two rounds, whose starts and forms are counted together, repeats included. The second had more and other distortions, and handed up to twice as many forms to r²SCAN. HSE06 relaxed the lowest of them and further starts, with the charge +2, +1 or 0. Each charge's lowest state was then solved again, in every functional, with a free spin and a search for lower electronic states. A charge counts only if it stays at the defect. Its periodic images are removed by this study's own solution of Komsa and Pasquarello's model, with a Gaussian charge and a fitted dipole between layers of calculated permittivity, lined up at the far atoms. As a check, HSE06 relaxed each state again in a cell of twice the area, without that search. A layer's band edges are calculated apart, in the same functional on a k-mesh, and lined up by the potential at its inner atoms. They are the bulk material's, and lack a thin layer's confinement, though a monolayer's are those of the lone sheet. A crystal's have r²SCAN's shift from spin–orbit coupling, which nothing else has, and a glass's lie in the tails of its bands. No energy has vibrations or temperature.", "known_errors": "Against 10 measured levels of dangling bonds at Si and SiC under SiO₂, HSE06 was 0.58 eV off on average (28% of the gap). That failed our check, as it did no better between like cases than predicting no change. On Si its +1/0 levels were on average 0.31 eV too low (28%), and its 0/−1 levels 0.13 eV too high (12%). On SiC those of a C adatom over a second-layer C, which may not be the measured centre, were 2.01 eV too high (62%). Against 46 measured levels of main-group defects in bulk crystals, placed in the middle of such stacks' channels, HSE06 gave a value for 43, and was 0.13 eV off on average (7% of the gap). That missed our marks, but beat predicting no change between like cases. Against 24 measured levels of transition metals placed likewise, HSE06 was 0.18 eV off on average (13% of the gap). That passed our check. Against 9 measured levels in insulators, which are less surely assigned, HSE06 gave a value for 7, and was 0.54 eV off on average (8% of the insulator's calculated gap), mostly too low. That missed our marks, but beat predicting no change between like cases. Against 36 measured valence offsets at insulators, HSE06 was 0.73 eV off on average (36% of their size), mostly too low. That missed our marks, but beat predicting no change between like cases. HSE06's isotropic hyperfine couplings were a median of 22% from 9 measured ones. That missed our marks, but beat predicting no change between like cases. This stack's HSE06 barrier for holes from MoS₂ into amorphous Al₂O₃, as a mean over its interfaces, is 2.48 eV (75%) under one laboratory's measurement, which was probably on sapphire. A 4×4 k-mesh moved r²SCAN's formation energies of seven defects by up to 0.03 eV (about 1%) in a stack on Si that is 12 Å wide, and a Si vacancy's by 0.18 eV (about 5%) in one of 11 Å. The search for forms had one round unless the method says two, and it can miss a lower one, above all in a glass. After one round, a harder search put some charge over 0.1 eV lower in r²SCAN in 18 of 70 random defects, by 0.55 eV on average (19% of those formation energies) and up to 1.3. After two, a third round did so in 8 of 50 others, by 0.47 eV on average (23% of those formation energies) and up to 1.0. A state with fewer than two unpaired electrons had our DFT code's light search for lower electronic states, and its standard one lowered none of 180 such states. In 139 defects, VASP's r²SCAN levels on the same structures differed by 0.02 eV on average (0.8% of the first layer's HSE06 gap).", "notes": ["No vacancy was annealed. An ionic glass can close up around an ionised one, so charge +2 may reach lower forms, which would raise its levels. In two bulk cells of amorphous IGZO, anneals gained 0.5 to 0.9 eV, though much of that may have been the glass's own ageing.", "The defect may have further levels in its own layer's wider gap, since a charge whose orbital lies in the bands of monolayer MoS₂ can't be kept on it here.", "At a level outside the gap of monolayer MoS₂, one of the two charges would in time give its carrier to those bands. It stays at the defect here, since this thin cell's gap is wider or its own atoms hold it."], "conventions": "Edges, levels and orbitals count from each functional's own valence edge of monolayer MoS₂, where that layer comes nearest to the defect. A formation energy has the Fermi level there, and exchanges atoms with O₂ molecules. Atoms keep their numbers in the clean stack. The near atoms' places count from the defect's centre, with z across the layers. Each is at its periodic image nearest that, so a bond may cross the cell's edge. An IAO charge is an atom's charge in our DFT code's intrinsic atomic orbitals. A distortion leaves out any shift of the whole sheet against the film.", "the_site_in_the_clean_stack_in_HSE06": {"atoms": [{"atom": "O186", "bonds_angstrom": ["Al 1.772", "Al 1.827", "Al 1.831"], "bond_angles_degrees": [97.6, 126.8, 134.5], "iao_charge": -0.93}], "distances_between_its_neighbours_angstrom": [2.75, 3.22, 3.32]}, "band_edges_eV": {"HSE06": {"monolayer MoS₂": {"valence": 0.0, "conduction": 2.12}, "amorphous Al₂O₃": {"valence": -0.91, "conduction": 4.53}}, "HISS": {"monolayer MoS₂": {"valence": 0.0, "conduction": 2.14}, "amorphous Al₂O₃": {"valence": -1.44, "conduction": 5.07}}, "TASK": {"monolayer MoS₂": {"valence": 0.0, "conduction": 1.76}, "amorphous Al₂O₃": {"valence": -0.38, "conduction": 5.74}}, "r²SCAN": {"monolayer MoS₂": {"valence": 0.0, "conduction": 1.73}, "amorphous Al₂O₃": {"valence": -0.42, "conduction": 3.88}}}, "lowest held charges as the Fermi level rises through the gap of monolayer MoS₂": {"HSE06": ["+2"], "HISS": ["+2"], "TASK": ["+2"], "r²SCAN": ["+2"]}, "charge_transition_levels": [{"charges": "+2/+1", "eV": {"HSE06": 3.05, "HISS": 3.32, "TASK": 3.32}, "against monolayer MoS₂": {"over the conduction edge": ["HSE06", "HISS", "TASK"]}, "in_HSE06": {"both_charges_can_be_the_lowest": true, "note": "The two charges differ in their bonds, so the distortion and any relaxation energy include that rebonding, which may have a barrier.", "from the edges of monolayer MoS₂, eV": {"over_valence": 3.05, "under_conduction": -0.93}, "from the edges of amorphous Al₂O₃, eV": {"over_valence": 3.97, "under_conduction": 1.47}, "at the fixed atoms of charge +1": {"vertical_level_eV": 1.06, "relaxation_energy_eV": 1.99}, "eV in a cell of twice the area": 3.03}}, {"charges": "+1/0", "eV": {"HSE06": 3.11, "HISS": 3.43, "TASK": 3.06}, "against monolayer MoS₂": {"over the conduction edge": ["HSE06", "HISS", "TASK"]}, "in_HSE06": {"both_charges_can_be_the_lowest": true, "mass_weighted_distortion_angstrom_root_u": 4.5, "note": "The two charges differ in their bonds, so the distortion and any relaxation energy include that rebonding, which may have a barrier.", "from the edges of monolayer MoS₂, eV": {"over_valence": 3.11, "under_conduction": -0.99}, "from the edges of amorphous Al₂O₃, eV": {"over_valence": 4.02, "under_conduction": 1.42}, "at the fixed atoms of charge 0": {"vertical_level_eV": 1.28, "relaxation_energy_eV": 1.82}, "eV in a cell of twice the area": 3.11}}], "U = E(q+1) + E(q−1) − 2E(q), in eV, by q": {"+1": {"HSE06": 0.05, "HISS": 0.11, "TASK": -0.26}}, "charge_states": [{"charge": "+2", "formation_energy_eV": {"HSE06": 0.74, "HISS": 0.47, "r²SCAN": 1.6}, "in_HSE06": {"net_spin_moment_mu_B": 0, "atoms": [{"atom": "Al96", "bonds_angstrom": {"O110": 1.756, "O161": 1.792, "O201": 1.828, "O162": 1.843}, "bond_angles_degrees": [83.3, 86.8, 95.1, 97.1, 160.4, 172.9], "iao_charge": 1.42, "iao_charge_in_the_clean_stack": 1.34}, {"atom": "Al104", "bonds_angstrom": {"O165": 1.785, "O155": 1.803, "O173": 1.806, "O113": 1.859, "O153": 2.012}, "iao_charge": 1.3, "iao_charge_in_the_clean_stack": 1.26}, {"atom": "Al50", "bonds_angstrom": {"O172": 1.731, "O120": 1.763, "O155": 1.781, "O196": 1.786}, "bond_angles_degrees": [92.3, 103.4, 105.5, 112.4, 112.7, 127.2], "iao_charge": 1.36, "iao_charge_in_the_clean_stack": 1.32}], "distances_across_the_defect_angstrom": {"Al104–Al50": 3.17, "Al96–Al104": 3.85, "Al96–Al50": 4.09}, "new_bonds_angstrom": {"Al49–O129": 2.12, "Al58–O141": 2.06, "Al99–O135": 2.08}, "largest_move_of_a_host_atom_angstrom": {"within 5 Å": 0.51, "beyond": 0.52}, "included_correction_for_periodic_images_eV": 0.55, "near_atoms_angstrom": {"Al104": [-0.94, 1.3, -1.27], "O155": [-0.86, -0.36, -1.96], "Al50": [0.29, -1.61, -1.43], "Al96": [0.15, 0.16, 2.25], "O165": [-0.17, 2.3, 0.0], "O162": [-1.05, -1.18, 1.85], "O196": [1.86, -0.77, -1.46], "O172": [0.13, -2.67, -0.07], "O113": [-2.53, 1.24, -0.31], "O201": [1.44, 1.44, 2.04], "O153": [0.79, 1.7, -2.21], "O110": [-1.01, 1.48, 2.29], "O161": [1.3, -1.2, 2.43], "Al55": [0.25, -2.6, 1.76], "Al56": [1.29, 2.97, -0.78], "Al81": [0.24, 2.85, 1.74], "Al58": [-2.58, 1.8, 1.6], "O173": [-1.59, 2.4, -2.54], "O120": [0.18, -2.47, -2.96]}}, "change of HSE06's formation energy in a cell of twice the area, eV": 0.03}, {"charge": "+1", "formation_energy_eV": {"HSE06": 3.8, "HISS": 3.79}, "in_HSE06": {"net_spin_moment_mu_B": 1, "atoms": [{"atom": "Al96", "bonds_angstrom": {"O110": 1.784, "O161": 1.811, "O201": 1.878, "O162": 1.901}, "bond_angles_degrees": [82.0, 83.6, 94.5, 96.7, 151.5, 173.3], "iao_charge": 1.17, "iao_charge_in_the_clean_stack": 1.34}, {"atom": "Al104", "bonds_angstrom": {"O165": 1.825, "O155": 1.833, "O173": 1.865, "O113": 1.871, "O153": 1.963}, "iao_charge": 1.17, "iao_charge_in_the_clean_stack": 1.26}, {"atom": "Al50", "bonds_angstrom": {"O172": 1.744, "O196": 1.804, "O155": 1.808, "O120": 1.819}, "bond_angles_degrees": [87.4, 99.3, 105.5, 106.0, 116.3, 132.4], "iao_charge": 1.26, "iao_charge_in_the_clean_stack": 1.32}], "distances_across_the_defect_angstrom": {"Al104–Al50": 2.99, "Al96–Al104": 3.4, "Al96–Al50": 3.57}, "new_bonds_angstrom": {"Al99–O135": 2.1}, "largest_move_of_a_host_atom_angstrom": {"within 5 Å": 0.18, "beyond": 0.44}, "hirshfeld_spins": {"Al96": 0.28, "Al104": 0.15, "Al50": 0.13, "O155": 0.05}, "hyperfine_couplings_MHz": [{"atom": "Al96", "isotope": "Al-27", "isotropic": 321.7, "principal_values": [301.9, 302.3, 360.7]}, {"atom": "Al104", "isotope": "Al-27", "isotropic": 78.5, "principal_values": [70.3, 70.7, 94.4]}, {"atom": "O155", "isotope": "O-17", "isotropic": -55.8, "principal_values": [-68.8, -49.4, -49.2]}, {"atom": "O162", "isotope": "O-17", "isotropic": -41.2, "principal_values": [-53.1, -35.3, -35.1]}], "localised_orbitals": [{"eV": 1.86, "spin": "up", "filling": 1.0, "share_on_the_near_atoms": 0.93, "largest_shares": {"Al96": 0.29, "Al104": 0.14, "Al50": 0.11, "O162": 0.06}}], "included_correction_for_periodic_images_eV": 0.14, "near_atoms_angstrom": {"Al96": [0.15, 0.14, 1.82], "Al104": [-0.85, 1.26, -1.22], "Al50": [0.25, -1.52, -1.34], "O155": [-0.91, -0.35, -2.09], "O165": [-0.27, 2.52, -0.04], "O196": [1.88, -0.77, -1.53], "O162": [-1.13, -1.27, 1.92], "O172": [0.07, -2.69, -0.06], "O113": [-2.51, 1.21, -0.36], "O110": [-0.98, 1.47, 2.21], "O201": [1.45, 1.48, 1.94], "O153": [0.81, 1.7, -2.17], "O161": [1.27, -1.2, 2.32], "Al55": [0.19, -2.6, 1.77], "Al58": [-2.47, 1.7, 1.4], "Al81": [0.23, 2.88, 1.74], "Al56": [1.26, 3.05, -0.76], "O120": [0.18, -2.46, -2.89], "O173": [-1.57, 2.37, -2.54]}}, "change of HSE06's formation energy in a cell of twice the area, eV": 0.0}, {"charge": "0", "formation_energy_eV": {"HSE06": 6.91, "HISS": 7.22}, "in_HSE06": {"net_spin_moment_mu_B": 0, "atoms": [{"atom": "Al96", "bonds_angstrom": {"O110": 1.83, "O161": 1.857, "O201": 1.951, "O162": 1.989}, "bond_angles_degrees": [78.5, 80.1, 90.3, 93.2, 135.4, 156.3], "iao_charge": 0.98, "iao_charge_in_the_clean_stack": 1.34}, {"atom": "Al104", "bonds_angstrom": {"O155": 1.851, "O165": 1.853, "O113": 1.92, "O173": 1.972, "O153": 1.986}, "iao_charge": 1.03, "iao_charge_in_the_clean_stack": 1.26}, {"atom": "Al50", "bonds_angstrom": {"O172": 1.77, "O155": 1.846, "O196": 1.858, "O120": 1.97}, "bond_angles_degrees": [80.9, 90.2, 96.8, 108.8, 116.5, 134.7], "iao_charge": 1.1, "iao_charge_in_the_clean_stack": 1.32}], "distances_across_the_defect_angstrom": {"Al104–Al50": 2.73, "Al96–Al104": 2.98, "Al96–Al50": 3.05}, "largest_move_of_a_host_atom_angstrom": {"within 5 Å": 0.24, "beyond": 0.03}, "localised_orbitals": [{"eV": 1.99, "spin": "both", "filling": 1.0, "share_on_the_near_atoms": 0.93, "largest_shares": {"Al96": 0.28, "Al50": 0.16, "Al104": 0.16, "O155": 0.06}}], "included_correction_for_periodic_images_eV": 0.0, "near_atoms_angstrom": {"Al96": [0.15, 0.09, 1.5], "Al104": [-0.78, 1.16, -1.12], "Al50": [0.24, -1.37, -1.18], "O155": [-0.96, -0.36, -2.15], "O165": [-0.3, 2.59, -0.04], "O162": [-1.14, -1.36, 1.95], "O196": [1.96, -0.8, -1.59], "O172": [0.1, -2.73, -0.05], "O110": [-0.94, 1.41, 2.16], "O201": [1.48, 1.47, 1.85], "O161": [1.27, -1.19, 2.24], "O113": [-2.54, 1.23, -0.35], "O153": [0.85, 1.67, -2.14], "Al55": [0.2, -2.63, 1.79], "Al58": [-2.44, 1.67, 1.41], "Al81": [0.24, 2.84, 1.74], "Al56": [1.26, 3.08, -0.73], "O120": [0.2, -2.44, -2.84], "O173": [-1.55, 2.31, -2.53]}}, "change of HSE06's formation energy in a cell of twice the area, eV": 0.0}], "to_add_to_HSE06's_formation_energies_eV": {"with O from amorphous Al₂O₃ that is in equilibrium with the element Al": -5.04}, "charges_tried_and_not_held": {"r²SCAN": {"+1": "an electron lay in the stack's own empty states, wholly or in part", "0": "an electron lay in the stack's own empty states, wholly or in part"}}, "agreement_of_the_functionals": {"formation_energies_of_one_sign": "3 of 3"}, "run_times": ["r²SCAN relaxation in our DFT code, 8 runs (209 to 210 atoms): 71 to 1,051 s each on 16 vCPUs (AMD EPYC, Intel Xeon).", "search of the defect's forms with the learned potential PET-MAD, 2 runs (209 atoms): 215 to 349 s each on 16 vCPUs (AMD EPYC).", "r²SCAN single point with a search for lower states in our DFT code (210 atoms): 210 s on 16 vCPUs (AMD EPYC).", "r²SCAN rough single points on the proposed forms in our DFT code, 4 runs (209 atoms): 63 to 108 s each on 16 vCPUs (AMD EPYC 9755).", "relaxations with a learned potential, and not DFT, 2 runs (209 atoms): 7 to 12 s each on one shared H100.", "r²SCAN single point with a search for lower states in our DFT code (209 atoms): 18 s on one H100.", "r²SCAN relaxation in our DFT code, 2 runs (209 to 210 atoms): 15 to 20 s each on one H100.", "HSE06 relaxation in our DFT code (210 atoms): 489 s on 16 vCPUs (AMD EPYC).", "HSE06 single point with a search for lower states in our DFT code (210 atoms): 40 s on one H200.", "HSE06 relaxation in our DFT code, 6 runs (209 to 419 atoms): 18 to 81 s each on one H100.", "HSE06 single point with a search for lower states in our DFT code, 5 runs (209 atoms): 34 to 55 s each on one H100.", "HISS single point with a search for lower states in our DFT code, 3 runs (209 atoms): 57 to 77 s each on one H100.", "HISS single point with a search for lower states in our DFT code (210 atoms): 93 s on one H200.", "TASK single point with a search for lower states in our DFT code, 3 runs (209 atoms): 18 to 37 s each on one H100.", "TASK single point with a search for lower states in our DFT code (210 atoms): 315 s on 16 vCPUs (AMD EPYC).", "HSE06 relaxation in our DFT code (420 atoms): 94 s on one H200."]}